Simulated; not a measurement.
{"formula": "Cs2CeCl8", "space_group": "C2/m", "property": "band gap", "method": {"name": "HSE06, without phonons or spin–orbit coupling, but for the values that name the coupling", "program": "dft", "known_error": "In our three tests on gaps that end in an empty f level, HSE06 without spin–orbit coupling lay 0 to 1.1 eV above the measured optical gap."}, "notes": ["Coordinates of k are in the reciprocal axes of the conventional cell."], "values": {"band_gap_eV": 3.19, "gap_type": "direct", "valence_top_at": "zone-boundary point k = (1, 0, 0)", "conduction_bottom_at": "zone-boundary point k = (1, 0, 0)", "least_direct_gap_eV": 3.19, "band_gap_with_spin_orbit_eV": 3.1}, "structure": {"cell": {"a": 13.066, "b": 7.225, "c": 8.792, "beta": 114.19}, "sites": [["Cs", "4i", 0.2674, 0, 0.7401], ["Ce", "2a", 0, 0, 0], ["Cl", "4i", 0.1711, 0, 0.3016], ["Cl", "4i", 0.4148, 0, 0.4555], ["Cl", "8j", 0.0931, 0.2539, 0.8905]], "relaxed_in": "r²SCAN+rVV10", "starting_structure": "a calculated one from the Alexandria database"}, "ground_state": {"method": "r²SCAN+rVV10", "program": "dft", "energy_above_hull_meV_per_atom": 45, "band_gap_eV": 1.77, "magnetic_order": "none"}, "notes_on_the_results": {"notes": ["The gap with spin–orbit coupling is HSE06's, less the 0.09 eV that the coupling takes from the gap in r²SCAN on this structure."]}, "run_times": {"this_property": ["HSE06 single point with band energies (11 atoms, 30 k-points, bands at 5 k-points): 3.2 min on 16 vCPUs (Intel Xeon).", "r²SCAN single point, 2 runs (11 atoms): 11 s (30 k-points) and 24 s (100 k-points) on 4 vCPUs (Intel Xeon).", "r²SCAN single point with band energies (11 atoms, 30 k-points, bands at 63 k-points): 16 s on 16 vCPUs (Intel Xeon).", "r²SCAN single point with band energies (11 atoms, 30 k-points, bands at 14 k-points): 16 s on 4 vCPUs (Intel Xeon).", "r²SCAN+SOC single point with band energies (11 atoms, 30 k-points, with a search for the band edges over many further k-points): 32 s on 16 vCPUs (Intel Xeon).", "Together these used 67 vCPU-minutes.", "Of these, the runs added for a study of the band edges with spin–orbit coupling (methods run: r²SCAN, r²SCAN+SOC) used 16 vCPU-minutes.", "A calculation may also rest on runs that weren't added for it."]}}